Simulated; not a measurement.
{"formula": "Sc3IrO7", "space_group": "C222_1", "property": "Mössbauer parameters", "of": {"nucleus": "193Ir"}, "method": {"name": "r²SCAN", "program": "dft", "known_error": "These runs use the DFT code's usual PAW data, as the ground state did."}, "notes": ["The hyperfine field rests on the calculated magnetic order, leaves out its orbital and dipolar parts, which can be as large, and isn't given as a value. It has hardly been tested at this nucleus, and may be several times off.", "Spin–orbit coupling is left out, which can move the gradients at and beside Ir. In our tests it moved some heavy elements' by next to nothing, and Bi's in Bi₂Se₃ by over half.", "The gradients are those of the magnetic state, whose order, uneven filling of the orbitals or slight distortion can give a site a gradient or an asymmetry that the structure's symmetry forbids.", "The gradient at Ir depends on how its open d shell is filled, which spin–orbit coupling, left out here, can change. In our tests on four salts of Fe with nearly degenerate d orbitals, the splittings were mostly 1.6 to 3 times too large.", "The line was fitted to shifts from −2.26 to +0.26 mm/s, so one outside that range may be further off.", "The remaining notes are on the crystal's structure and ground state.", "The ground state's band edges weren't searched for again with spin–orbit coupling, so its gap with that may be too wide. The ground state's two gaps alone don't show whether spin–orbit coupling has inverted the bands.", "The magnetic orders were compared without spin–orbit coupling, which is strong on Ir, and can change which is lowest.", "r²SCAN can choose the wrong magnetic order, or give one to a crystal that really has none."], "caution": "The crystal's structure or ground state is in some doubt; see the notes after the results.", "values": {"sites": {"Ir": {"isomer_shift_mm_per_s": 0.31, "quadrupole_splitting_mm_per_s": 4.04, "Vzz_1e21_V_per_m2": 25.0, "asymmetry": 0.53, "Vzz_axis": "along a", "contact_hyperfine_field_T": null}}}, "structure": {"cell": {"a": 7.155, "b": 9.945, "c": 6.954}, "sites": [["Sc", "4a", 0.034, 0, 0], ["Sc", "8c", 0.2325, 0.2648, 0.7546], ["Ir", "4a", 0.5014, 0, 0], ["O", "4b", 0, 0.1316, 0.25], ["O", "4b", 0, 0.5849, 0.25], ["O", "4b", 0, 0.8605, 0.25], ["O", "8c", 0.1943, 0.3695, 0.0352], ["O", "8c", 0.2104, 0.3756, 0.4725]], "relaxed_in": "r²SCAN", "starting_structure": "a calculated one from the Alexandria database"}, "ground_state": {"method": "r²SCAN", "program": "dft", "energy_above_hull_meV_per_atom": 62, "magnetic_order": "antiferromagnetic"}, "notes_on_the_results": {"notes": ["The parameters are for atoms at rest. Velocities are for the γ ray of 73 keV. The splitting has the sign of eQVzz, for the ground level's tabulated quadrupole moment Q of +751 mb (Stone, IAEA, INDC(NDS)-0833, 2021).", "At Ir the calculation gives a contact hyperfine field of size 68.0 T.", "By Löwdin's projections in the DFT code, Ir's d orbitals hold 6.71 electrons, and dxy + dx²−y² − (dxz + dyz)/2 − dz² is +0.48, with z along the axis of Vzz. These counts move charge from anions to cations, so they compare only between sites with like neighbours, and to about 0.03 electron. A positive imbalance makes Vzz more positive, but uneven p orbitals, which aren't counted, often outweigh it.", "The isomer shift is against Ir metal, from the density at the nucleus by a straight line that is fitted to the measured shifts of 7 sites. So few sites make the known error itself unsure, and five of them are complex ions, which we calculated in salts of our own choice.", "The remaining notes are on the crystal's structure and ground state.", "Without a U, the gap in r²SCAN of a compound with moments on an open d shell can be several times too narrow.", "By the formula's charges, its Ir has four 5d electrons, and in an octahedron spin–orbit coupling usually leaves such an ion with no moment (J = 0). So the real crystal may well have no moments on Ir, and no order of them. In our tests K₂OsBr₆ and Ba₂YIrO₆ kept their moments even with the coupling, though both are really non-magnetic (Warzanowski et al., doi:10.1103/PhysRevB.108.125120, 2023; and Hammerath et al., arXiv:1707.06027, 2017)."]}, "run_times": {"this_property": ["r²SCAN single point with electric field gradients (44 atoms, 90 k-points, spin-polarised): 7.2 min on 4 vCPUs (Intel Xeon).", "r²SCAN single point (44 atoms, 90 k-points, spin-polarised): 1.9 min on 16 vCPUs (AMD EPYC).", "Together these used 59 vCPU-minutes."]}}